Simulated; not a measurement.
{"reaction": "[Ru(NH₃)₄(H₂O)₂]³⁺ + e⁻ ⇌ [Ru(NH₃)₄(H₂O)₂]²⁺", "what": "Reduction of Ru(III) with 4 × ammonia, at a net charge of +3, to Ru(II), with no proton", "ligand": {"name": "ammonia", "as_a_neutral_molecule": "NH₃", "SMILES_without_its_movable_protons,_and_with_its_donors_numbered": "[NH3:1]"}, "about": "An equilibrium in water at 25 °C and infinite dilution, of the sort that decides what wet etches, cleans and polishes dissolve and keep in solution. A complex here has one central atom, and is given in its lowest form found, with whatever number of bound waters that has. Ions and ligands are crossed to fill series, so many of these species would really precipitate, polymerise or react further, or form too slowly to be seen, and none of that is considered.", "series": ["Reduction of M(III) with 4 × ammonia, at a net charge of +3, to M(II), with no proton", "Reduction of Ru(III) with 4 × L, at a net charge of +3, to Ru(II), with no proton", "Reduction of Ru(III) with n × ammonia, at a net charge of +3, to Ru(II), with no proton", "Reduction of Ru(III) with 4 × ammonia, at a net charge of q, to Ru(II), with no proton"], "method": {"solvent": "There are two models of the water, both inside a continuum. The fuller one gives each solute 12 explicit outer waters, beyond any that are bound to its centre. The other has no outer waters. The continuum has no hydrogen bonds, and hydrates small or highly charged ions too weakly, so without outer waters a reaction that neutralises charge is often too favourable by many powers of ten.", "structures": "The learned potential OrbMol-v2, with a cheap continuum and corrections from DFT, searched the number of bound waters, the donors, the protons' places, the shape and the conformation. The lowest forms were then relaxed in B3LYP-D4 by PySCF, in C-PCM water with SMD's radii, with def2-SVP on H to F, def2-TZVP on heavier atoms (less the main groups' f functions), and diffuse functions on N, chalcogens and halogens. They were ranked by their free energy in ωB97M-V, the main method, less 8 kJ/mol for each bound water, which is our estimate of its gain from outer waters. The lowest was given outer waters, as were any close second and any likely form with one or two more bound waters, which may last only among outer ones. The lowest of those was then taken, by that method and the potential's vibrations, or by DFT's own where those were in doubt. It's used in every method. The model with no outer waters uses the form from which that cluster was begun, which needn't be its own lowest. Except under its clusters, a species is described below as it is with no outer waters.", "outer_waters": "The learned potential searched about 250 arrangements of the outer waters on that form, and B3LYP-D4 relaxed the whole of the likeliest cluster in which the solute keeps its protons and ligands. Its vibrations are from one-sided differences of DFT's forces, less the potential's estimate of their anharmonic error. A solute X has the chemical potential of X(H₂O)₁₂, less that of (H₂O)₁₂ at a twelfth of the liquid's concentration. One minimum so stands for the liquid's many arrangements. Bound waters may come off as it relaxes, which leaves more than 12 outer ones, and those further ones are subtracted at water's own chemical potential. The solute's conformation isn't searched again among the waters, so it may keep an inner hydrogen bond that they would really open. A free ligand, or an ion with only water's ligands, usually has the mean of two or three independent searches. Any CCSD(T) value with outer waters is ωB97M-V's, plus what CCSD(T) changes in the reaction without them, in which each proton is for this counted as H₃O⁺ less H₂O. There is none if a species has another form among the waters.", "free_energies": "All methods share the terms for nuclear motion: a rigid rotor with B3LYP-D4's unscaled harmonic vibrations, from differences of its forces, with Grimme's free-rotor entropy for modes under about 100 cm⁻¹. Small imaginary wavenumbers, which waters' nearly free turns often give, count as real. The terms include the spin's multiplicity and the symmetry number, which for a complex and its clusters is that of its donors on the nearest ideal polyhedron, halved if it's chiral and its ligand isn't. A linear complex has the whole molecule's, if that is larger. Other forms, conformers and orbital degeneracy aren't counted. Solutes are at 1 mol/L, and water is the pure liquid.", "energies": "Final energies are single points by PySCF, in the def2-TZVPD basis with density fitting, in SMD's continuum of water at 25 °C, with SMD18's radii for Br and I and at least 2 Å for each metal. Elements past Kr have def2's scalar-relativistic core potentials, and there is no other relativity, no spin–orbit coupling and no counterpoise correction. The second continuum is C-PCM, with 1.2 times the van der Waals radii (1.32 Å for H, and at least 2.4 Å for metals) and no surface tensions. The values in a vacuum are on the same structures. There most ions with two or more negative charges don't bind their last electrons, which only the basis holds in. Open shells are unrestricted. Several fillings of the centre's open shell were tried where its levels lie close. ", "water": "With outer waters, a water molecule's chemical potential is the step from (H₂O)₁₂ to (H₂O)₁₃, by the means of about 16 searches of each. Without them, it's that of one molecule in the continuum, at 55.34 mol/L.", "protons": "With outer waters, the proton's chemical potential is calculated, as the step from (H₂O)₁₂ to H⁺(H₂O)₁₂. Without them it isn't calculated: its hydration free energy is −1112.5 kJ/mol, which Tissandier and colleagues derived from measurements (as given by Kelly, Cramer and Truhlar, J. Phys. Chem. B 111, 408).", "electrons": "The electron is at the standard hydrogen electrode, with H₂ gas at 1 bar calculated in the same method.", "properties": "Charges, spins and Wiberg's bond orders are of ωB97M-V's orbitals in SMD, in intrinsic atomic orbitals that are built on the free atoms' Hartree–Fock orbitals. The frontier levels are that calculation's too, where the lowest empty one is often a diffuse state, and the dipole is about the centre of mass.", "tests": "Of 464 species that were searched again with twice the starts, 13 came out over 14 kJ/mol lower with outer waters, which is 2.5 powers of ten in a constant, and 13 as much higher. The largest fall was 25 kJ/mol. Of 925 searches of outer waters on ions that had several, 1 ended over 25 kJ/mol above their middle one, or the lower of two. Such a stray is left out, but wouldn't be noticed in a complex with a ligand, which nearly always has only one. In 189 reactions with no outer waters, ωB97M-V/def2-QZVPPD was 2.9 kJ/mol from the main method on average (4.2% of their free energies' mean size). In 189 reactions with no outer waters, ωB97M-V by Psi4 was 0.9 kJ/mol from the main method on average (1.3% of their free energies' mean size).", "runs": "The runs below include those on rival forms, whose warnings needn't apply to the forms that are used."}, "results": [{"model": "with 12 outer waters", "equation": "[Ru(NH₃)₄(H₂O)₂]³⁺ + e⁻ ⇌ [Ru(NH₃)₄(H₂O)₂]²⁺", "known_error": "Against 76 potentials that were measured, or follow from measured constants, ωB97M-V's values with 12 outer waters were 0.20 V off on average (34% of their mean size), with a mean error of +0.12. The other methods' average misses were: PBE0-D3(BJ) 0.19, r²SCAN-D4 0.31, CCSD(T) 0.08 (on 12). Between like-charged cases that differ only in the ion or the ligand, the 104 changes were off by 35% of their measured mean size, and 96% of the 83 of 0.2 V or more had the right sign. Within one oxidation state, the 46 changes were off by 14% of their measured mean size, and 100% of the 35 of 0.2 V or more had the right sign. The check of ωB97M-V, whose marks were 0.3 V, 50% and 85%, was passed. For the 11 with this case's charges, the mean error was +0.10, with a standard deviation of 0.11. For the 5 with this ion, the mean error was +0.05, with a standard deviation of 0.07. For the 5 with this ligand, the mean error was +0.09, with a standard deviation of 0.03.", "scatter": "Independent searches of one solute's outer waters scatter by about 6 kJ/mol, which here is a standard deviation of about 0.08 in the value.", "standard potential against the hydrogen electrode, in V": {"ωB97M-V": 0.2, "PBE0-D3(BJ)": 0.04, "r²SCAN-D4": -0.21}, "agreement": "The 3 methods differ in sign, and span 0.41, or 205% of ωB97M-V's value. They share the structures and the model of the water, whose errors aren't in that spread."}, {"model": "with no outer waters", "equation": "[Ru(NH₃)₄(H₂O)₂]³⁺ + e⁻ ⇌ [Ru(NH₃)₄(H₂O)₂]²⁺", "known_error": "Against 76 potentials that were measured, or follow from measured constants, ωB97M-V's values with no outer waters were 0.47 V off on average (83% of their mean size), with a mean error of +0.43. The other methods' average misses were: PBE0-D3(BJ) 0.36, r²SCAN-D4 0.27, LC-ωPBE-D3(BJ) 0.44, CCSD(T) 0.29 (on 12). Between like-charged cases that differ only in the ion or the ligand, the 104 changes were off by 29% of their measured mean size, and 99% of the 83 of 0.2 V or more had the right sign. Within one oxidation state, the 46 changes were off by 18% of their measured mean size, and 100% of the 35 of 0.2 V or more had the right sign. The check of ωB97M-V, whose marks were 0.3 V, 50% and 85%, was missed. For the 11 with this case's charges, the mean error was +0.71, with a standard deviation of 0.29. For the 5 with this ion, the mean error was +0.47, with a standard deviation of 0.24. For the 5 with this ligand, the mean error was +0.44, with a standard deviation of 0.12.", "standard potential against the hydrogen electrode, in V": {"ωB97M-V": 0.6, "PBE0-D3(BJ)": 0.3, "r²SCAN-D4": 0.05, "LC-ωPBE-D3(BJ)": 0.26}, "agreement": "The 4 methods agree in sign, and span 0.55, or 92% of ωB97M-V's value. They share the structures and the model of the water, whose errors aren't in that spread.", "in_another_continuum": {"ωB97M-V in C-PCM": 0.91}}], "free_energy's_parts_kJ_per_mol, with H₂ as the reductant": {"ωB97M-V energy in a vacuum": 59.6, "ωB97M-V SMD solvation": 1022.8, "the protons' cited hydration": -1112.5, "B3LYP-D4 nuclear motion, with spin and symmetry": -27.4, "total with no outer waters": -57.5, "ωB97M-V change to the model with outer waters": 37.8, "total with 12 outer waters": -19.7}, "species": [{"species": "[Ru(NH₃)₄(H₂O)₂]³⁺", "spin": "doublet", "spins_tried": ["doublet"], "ωB97M-V_⟨S²⟩": 0.753, "coordination_number": 6, "shape": "octahedral", "opposite_each_other": ["H₂O and NH₃", "H₂O and NH₃", "NH₃ and NH₃"], "bonds_to_the_centre": [{"donor": "NH₃", "B3LYP-D4_lengths_Å": [2.071, 2.072, 2.122, 2.125], "ωB97M-V_bond_orders": [0.49, 0.49, 0.4, 0.4]}, {"donor": "H₂O", "B3LYP-D4_lengths_Å": [2.078, 2.082], "ωB97M-V_bond_orders": [0.34, 0.33]}], "ωB97M-V_charges_e": {"Ru": 1.28, "NH₃, on average": 0.32, "H₂O, on average": 0.23}, "ωB97M-V_spin_on_the_centre": 0.98, "most_positive_proton": {"on": "O", "ωB97M-V_charge_e": 0.452, "B3LYP-D4_bond_length_Å": 0.973}, "ωB97M-V_levels_eV": {"highest filled": -10.234, "lowest empty": -1.481}, "ωB97M-V_dipole_D": 2.22, "ωB97M-V_SMD_solvation_energy_kJ_per_mol": -1845.9, "B3LYP-D4_zero_point_energy_kJ_per_mol": 549.4, "symmetry_number": 2, "searched": {"relaxations by the learned potential": 660, "constitutions ranked by DFT": 8, "forms that DFT began to relax": 16}, "B3LYP-D4_harmonic_wavenumbers_cm⁻¹": "44 60 87 102 112 128 161 169 185 209 215 226 237 242 263 332 363 437 441 446 466 492 506 705 714 737 755 779 782 785 806 828 850 1308 1316 1329 1338 1572 1575 1584 1586 1590 1593 1593 1598 1630 1637 3419 3423 3430 3432 3517 3519 3525 3528 3531 3532 3533 3533 3713 3716 3791 3793", "B3LYP-D4_atoms_Å": "Ru 0.000 0.000 0.000; N -1.300 -1.041 1.232; H -1.023 -1.012 2.220; H -2.235 -0.619 1.183; H -1.409 -2.030 0.981; N 1.552 -1.180 0.701; H 2.438 -0.850 0.301; H 1.663 -1.135 1.720; H 1.467 -2.172 0.453; N 0.366 1.407 1.546; H 1.181 1.996 1.348; H -0.423 2.047 1.690; H 0.545 0.968 2.455; N -0.358 -1.415 -1.544; H 0.349 -1.370 -2.285; H -1.263 -1.272 -2.003; H -0.358 -2.384 -1.208; O 1.354 1.023 -1.207; O -1.558 1.172 -0.719; H -2.333 0.757 -1.136; H 1.418 0.823 -2.157; H -1.876 1.947 -0.224; H 1.458 1.986 -1.108", "its_clusters_with_outer_waters": [{"hydrogen_bonds_given_to_the_outer_waters": 10, "hydrogen_bonds_taken_from_them": 0, "ωB97M-V_charge_on_them_e": 0.57, "B3LYP-D4_bonds_to_the_centre_Å": {"NH₃": [2.084, 2.085, 2.115, 2.129], "H₂O": [2.059, 2.061]}, "ωB97M-V_chemical_potential_less_that_with_no_outer_waters_kJ_per_mol": -32.6}], "the_first_cluster's_B3LYP-D4_atoms_Å": "Ru 0.000 0.000 0.000; N -1.117 -1.221 1.267; H -0.914 -1.106 2.270; H -2.115 -1.028 1.139; H -0.969 -2.214 1.033; N 1.602 -1.283 0.367; H 2.340 -1.135 -0.328; H 2.019 -1.149 1.298; H 1.307 -2.268 0.299; N 0.567 1.260 1.620; H 1.021 2.119 1.298; H -0.238 1.555 2.179; H 1.221 0.799 2.265; N -0.604 -1.214 -1.623; H -0.519 -0.726 -2.516; H -1.585 -1.498 -1.553; H -0.072 -2.082 -1.730; O 1.184 1.128 -1.251; O -1.655 1.190 -0.305; H -2.119 1.117 -1.185; H 1.076 1.050 -2.241; H -1.554 2.167 -0.117; H 1.294 2.099 -1.052; O -2.218 3.871 -2.688; H -2.027 3.995 -1.729; H -2.849 4.566 -2.930; O 0.457 3.880 -3.534; H 0.622 2.939 -3.765; H -0.508 3.925 -3.355; O 0.908 1.126 -3.900; H 0.113 0.651 -4.252; H 1.664 0.807 -4.416; O 1.246 3.769 -0.971; H 1.052 3.937 -1.937; H 2.037 4.282 -0.746; O -1.306 3.803 -0.072; H -0.339 3.931 -0.237; H -1.532 4.329 0.710; O 0.009 -3.837 0.294; H -0.030 -4.057 -0.666; H 0.138 -4.682 0.748; O -2.822 1.227 -2.715; H -2.714 2.209 -2.812; H -3.779 1.069 -2.690; O 2.177 -0.730 3.231; H 1.331 -0.913 3.701; H 2.849 -0.641 3.922; O -0.003 -4.239 -2.455; H -0.548 -3.773 -3.136; H 0.885 -4.300 -2.837; O -1.410 -0.145 -4.605; H -2.011 0.350 -3.990; H -1.705 0.082 -5.500; O -0.391 -1.092 4.187; H -0.613 -1.894 4.687; H -0.712 -0.360 4.737; O -1.524 -2.944 -4.363; H -1.509 -1.960 -4.415; H -2.462 -3.176 -4.287"}, {"species": "[Ru(NH₃)₄(H₂O)₂]²⁺", "spin": "singlet", "spins_tried": ["singlet"], "coordination_number": 6, "shape": "octahedral", "opposite_each_other": ["H₂O and NH₃", "H₂O and NH₃", "NH₃ and NH₃"], "bonds_to_the_centre": [{"donor": "NH₃", "B3LYP-D4_lengths_Å": [2.108, 2.11, 2.145, 2.146], "ωB97M-V_bond_orders": [0.43, 0.42, 0.36, 0.36]}, {"donor": "H₂O", "B3LYP-D4_lengths_Å": [2.2, 2.204], "ωB97M-V_bond_orders": [0.23, 0.23]}], "ωB97M-V_charges_e": {"Ru": 0.77, "NH₃, on average": 0.24, "H₂O, on average": 0.15}, "most_positive_proton": {"on": "O", "ωB97M-V_charge_e": 0.429, "B3LYP-D4_bond_length_Å": 0.971}, "ωB97M-V_levels_eV": {"highest filled": -7.688, "lowest empty": 0.51}, "ωB97M-V_dipole_D": 3.29, "ωB97M-V_SMD_solvation_energy_kJ_per_mol": -823.1, "B3LYP-D4_zero_point_energy_kJ_per_mol": 540.4, "symmetry_number": 2, "searched": {"relaxations by the learned potential": 440, "constitutions ranked by DFT": 6, "forms that DFT began to relax": 8}, "B3LYP-D4_harmonic_wavenumbers_cm⁻¹": "66i 34 63 71 95 108 123 150 161 163 167 174 197 202 211 332 338 402 418 440 444 496 521 614 622 656 674 695 704 716 724 729 741 1262 1264 1283 1290 1595 1596 1596 1597 1598 1600 1602 1602 1604 1612 3424 3425 3427 3429 3518 3520 3522 3522 3526 3526 3527 3530 3740 3743 3811 3814", "B3LYP-D4_atoms_Å": "Ru 0.000 0.000 0.000; N -1.097 1.078 1.496; H -2.107 1.083 1.323; H -0.979 0.693 2.438; H -0.823 2.063 1.564; N -0.505 -1.829 0.923; H 0.242 -2.528 0.863; H -0.717 -1.738 1.921; H -1.330 -2.268 0.503; N 1.750 0.132 1.167; H 2.361 -0.686 1.079; H 1.567 0.231 2.171; H 2.329 0.938 0.911; N 1.077 -1.068 -1.519; H 0.454 -1.536 -2.184; H 1.684 -0.467 -2.085; H 1.687 -1.802 -1.146; O -1.805 -0.156 -1.254; O 0.468 1.900 -1.005; H -1.870 0.557 -1.910; H -2.640 -0.111 -0.759; H 0.585 2.655 -0.405; H 1.278 1.883 -1.540", "its_clusters_with_outer_waters": [{"hydrogen_bonds_given_to_the_outer_waters": 7, "hydrogen_bonds_taken_from_them": 2, "ωB97M-V_charge_on_them_e": 0.25, "B3LYP-D4_bonds_to_the_centre_Å": {"NH₃": [2.108, 2.114, 2.146, 2.149], "H₂O": [2.208, 2.209]}, "ωB97M-V_chemical_potential_less_that_with_no_outer_waters_kJ_per_mol": -1.8}], "the_first_cluster's_B3LYP-D4_atoms_Å": "Ru 0.000 0.000 0.000; N -1.140 0.965 1.546; H -2.115 0.659 1.536; H -0.807 0.805 2.497; H -1.154 1.981 1.430; N -0.371 -1.941 0.750; H 0.468 -2.527 0.746; H -0.718 -1.949 1.713; H -1.068 -2.452 0.201; N 1.784 0.075 1.121; H 2.523 -0.526 0.746; H 1.634 -0.226 2.088; H 2.191 1.012 1.175; N 1.097 -0.888 -1.617; H 0.497 -1.194 -2.387; H 1.777 -0.235 -2.018; H 1.635 -1.715 -1.341; O -1.893 -0.146 -1.126; O 0.424 2.024 -0.779; H -2.098 0.726 -1.547; H -2.605 -0.334 -0.472; H 0.549 2.621 -0.002; H 1.312 2.006 -1.220; O 3.629 3.142 0.677; H 3.907 2.612 1.460; H 2.713 3.410 0.909; O 0.957 3.483 1.474; H 0.531 4.323 1.700; H 1.001 2.963 2.314; O 1.354 1.979 3.767; H 1.187 2.448 4.598; H 0.968 1.078 3.887; O -3.505 -1.091 0.958; H -4.431 -0.820 1.055; H -3.538 -1.998 0.549; O 0.467 -0.637 3.962; H 0.692 -0.984 4.838; H -0.450 -0.952 3.789; O -3.034 -2.883 -4.807; H -3.920 -2.489 -4.838; H -2.550 -2.445 -5.525; O -2.150 -1.483 3.400; H -2.408 -2.352 3.740; H -2.679 -1.358 2.578; O -3.455 -3.490 -0.305; H -2.855 -3.274 -1.067; H -3.003 -4.190 0.188; O -1.951 2.385 -2.070; H -1.030 2.409 -1.713; H -1.862 2.514 -3.026; O -1.816 -2.654 -2.309; H -2.246 -2.686 -3.192; H -1.823 -1.709 -2.039; O 2.981 1.836 -1.630; H 3.294 2.378 -2.369; H 3.328 2.283 -0.813; O 4.058 1.765 3.075; H 3.119 1.799 3.372; H 4.251 0.821 2.971"}], "run_times": ["a search by a learned potential (OrbMol-v2, with a cheap continuum), with single points by B3LYP-D4 in C-PCM water in PySCF, 3 runs (23 atoms): 142 to 178 s each on 16 vCPUs (AMD EPYC).", "relaxation of the likeliest forms by B3LYP-D4 in C-PCM water, in PySCF, 3 runs (23 atoms): 703 to 1,947 s each on 8 vCPUs (AMD EPYC).", "a search by a learned potential (OrbMol-v2, with a cheap continuum), with single points and forces by B3LYP-D4 in C-PCM water in PySCF, 2 runs (23 atoms): 210 to 211 s each on 16 vCPUs (AMD EPYC).", "a search by a learned potential (OrbMol-v2, with a cheap continuum), with single points by B3LYP-D4 in C-PCM water in PySCF (3 atoms): 18 s on 8 vCPUs (AMD EPYC).", "relaxation of the likeliest forms by B3LYP-D4 in C-PCM water, in PySCF (3 atoms): 17 s on 4 vCPUs (AMD EPYC).", "vibrations by B3LYP-D4 in C-PCM water, in PySCF, 2 runs (2 to 3 atoms): 5 to 7 s each on 4 vCPUs (AMD EPYC).", "def2-TZVPD single points in PySCF, in four functionals in SMD water, and in ωB97M-V also in C-PCM and a vacuum, 9 runs (2 to 23 atoms): 5 to 595 s each on 4 vCPUs (AMD EPYC, Intel Xeon).", "vibrations by B3LYP-D4 in C-PCM water, in PySCF, 2 runs (23 atoms): 369 to 566 s each on 16 vCPUs (AMD EPYC).", "a search of outer waters by a learned potential (OrbMol-v2, with a cheap continuum), 2 runs (59 atoms): 653 to 1,019 s each on 32 vCPUs (AMD EPYC, Intel Xeon).", "relaxation with outer waters by B3LYP-D4 in C-PCM water, in PySCF, 2 runs (59 atoms): 1,327 to 1,432 s each on 16 vCPUs (AMD EPYC).", "vibrations with outer waters by B3LYP-D4 in C-PCM water, in PySCF, 6 runs (59 atoms): 1,944 to 2,783 s each on 32 vCPUs (AMD EPYC, Intel Xeon).", "def2-TZVPD single points in PySCF, in three functionals in SMD water, 2 runs (59 atoms): 1,549 to 3,157 s each on 16 vCPUs (AMD EPYC).", "relaxation by B3LYP-D4 in C-PCM water, in PySCF (2 atoms): 17 s on 4 vCPUs (AMD EPYC)."]}